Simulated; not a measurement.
{"formula": "Pd8AlGe2", "space_group": "Immm", "property": "electric field gradients and quadrupole couplings", "method": {"name": "r²SCAN", "program": "our DFT code", "known_error": "In our tests on 74 crystals, 83 quadrupole couplings of various elements lay typically 10% from the measured ones, and within 25% four times in five, though small ones can be far off."}, "notes": ["The gradients are for atoms at rest. Vzz is the tensor's principal value of largest size. A coupling is the size of eQVzz/h, for the isotope's tabulated quadrupole moment Q (Stone, IAEA, INDC(NDS)-0833, 2021). A site's number counts its element's sites in the structure's order."], "caution": "Some of these results are doubtful; see the notes after them.", "structure": {"cell": {"a": 3.989, "b": 7.039, "c": 11.748}, "sites": [["Pd", "4g", 0, 0.3074, 0], ["Pd", "4i", 0, 0, 0.1375], ["Pd", "8l", 0, 0.2237, 0.336], ["Al", "2b", 0, 0.5, 0.5], ["Ge", "4j", 0.5, 0, 0.3155]], "relaxed_in": "r²SCAN", "starting_structure": "a calculated one from the Alexandria database"}, "values": {"sites": {"Pd1": {"Vzz_1e21_V_per_m2": null}, "Pd2": {"Vzz_1e21_V_per_m2": -5.64, "asymmetry": 0.3, "isotope": "105Pd", "quadrupole_coupling_size_MHz": 90.1, "highest_NQR_line_MHz": 26.6}, "Pd3": {"Vzz_1e21_V_per_m2": 3.89, "asymmetry": 0.13, "isotope": "105Pd", "quadrupole_coupling_size_MHz": 62.1, "highest_NQR_line_MHz": 18.6}, "Al": {"Vzz_1e21_V_per_m2": 1.08, "asymmetry": 0.37, "Vzz_axis": "along b", "isotope": "27Al", "quadrupole_coupling_size_MHz": 3.83, "highest_NQR_line_MHz": 1.12}, "Ge": {"Vzz_1e21_V_per_m2": 3.31, "asymmetry": 0.26, "isotope": "73Ge", "quadrupole_coupling_size_MHz": 15.7, "highest_NQR_line_MHz": 2.6}}}, "ground_state": {"method": "r²SCAN", "program": "our DFT code", "energy_above_hull_meV_per_atom": 23, "magnetic_order": "none"}, "notes_on_the_results": {"notes": ["In 10²¹ V/m², Vzz comes out as −0.51 (asymmetry 0.89) at Pd1. That isn't given as a value, since it changes much with the k-points.", "By Löwdin's projections, Al's p orbital along the axis of Vzz holds 0.71 electrons, and the two across it 0.69 each on average. These counts move charge from anions to cations, so they compare only between sites with like neighbours, and to about 0.03 electron. In our tests an imbalance of under 0.2 electron followed the gradient poorly.", "The gradient at Pd2 and Pd3 is what is left of large parts that cancel. In our repeats of gradients over 0.3 × 10²¹ V/m² that passed our other checks, our DFT code's and VASP's sizes differed by over a quarter at 3 of 36 sites of Pd and 12 of 55 of Pt.", "At Pd2, Pd3 and Ge, a coarser mesh of k-points may change the gradient by up to a quarter, or by 0.04 × 10²¹ V/m² where it is small.", "Where the asymmetry is near 1, Vzz's sign and axis say little."]}, "run_times": {"this_property": ["Our DFT code, r²SCAN single point with electric field gradients (11 atoms, 1,152 k-points): 14 s on 16 vCPUs (AMD EPYC).", "Our DFT code, r²SCAN single point with electric field gradients (11 atoms, 540 k-points): 21 s on 4 vCPUs (AMD EPYC).", "Our DFT code, r²SCAN single point (11 atoms, 540 k-points): 31 s on 4 vCPUs (AMD EPYC).", "Together these used 7.2 vCPU-minutes."]}}